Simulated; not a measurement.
{"material": "amorphous SiO₂/largely crystalline HfO₂ with an oxide layer of 50% La and 50% Tm", "family": "dipole layers between amorphous silica and largely crystalline hafnia", "design": {"dopant": "La", "codopant": "Tm", "share": 50}, "added_cations_1e14_per_cm2": {"La": 3.63, "Tm": 3.63}, "method": "Learned potentials made this structure. NEP89 quenched the two films, and PET-MAD relaxed them, and then, with every mass set to 25 u, melted the middle of the stack at 5000 K, held it at 3200 K for 4.5 ps, cooled it to 1400 K in 9 ps and then to 100 K, and relaxed it. r²SCAN in our DFT code at 500 eV (PAW, Γ point, dipole correction) then relaxed it for up to 12 steps, towards 0.12 eV/Å. Atoms tagged 0 stayed where the potentials put them, and those tagged 2 moved as one body. The undoped stacks' and crystalline oxides' values were calculated beforehand in our DFT code, with the same PAW files. A threshold shift is the vacuum step of a blank, which is the same stack with a layer of HfO₂, less this stack's. The learned potential is poor for open 4f shells, so it melted Lu in place of Tm, and only the DFT relaxation tells the two apart. There Tm is trivalent, with its 4f electrons held in the core, so their levels are left out of the gap.", "check_against_measurements": "This method missed its check: for six elements, differences between mean shifts were 0.32 V off, where 0.25 was allowed and predicting no change gives 0.44. That supports a large change's direction, and not its size. The other quantities are unchecked. No measured shift was compared for Tm.", "limits": "There is no silicon channel, gate metal or fixed charge, and the layer was put at the interface by hand. The potentials have no explicit long-range electrostatics. PET-MAD's energies favour large dipoles more than r²SCAN's do, so it probably exaggerates differences between layers. The slab's free faces can set its gap. The melt's height is fixed by an assumed volume for each oxide, which the added thickness mostly repeats.", "note": "This is one small glass. Its step scatters from glass to glass by 0.6 to 1.2 V, depending on the layer, so only the mean of many is a prediction. A state's shares are as our DFT code divides it among the atoms, and another division would give other shares.", "caution": "Some of these results are doubtful; see the notes after them.", "zero_of_the_shifts": "The blank only adds HfO₂ to HfO₂, which should shift nothing, yet its vacuum step lies 0.26 ± 0.05 V from that of the stack with no layer, for an unknown cause. So the zero of these shifts is unsure by about that much, and those from the blank were mostly more negative than the measured ones.", "threshold_shift_of_all_cells_V": {"mean": -0.441, "standard_error": 0.075, "cells": 128, "mean_from_the_stack_with_no_layer": -0.177}, "r2SCAN": {"vacuum_step_hafnia_less_silica_eV": -1.584, "slab_gap_eV": 4.296, "highest_filled_state_shares": {"O": 0.94, "Si": 0.0, "Hf": 0.04, "La": 0.01, "Tm": 0.0}, "lowest_empty_state_shares": {"O": 0.39, "Si": 0.0, "Hf": 0.61, "La": 0.0, "Tm": 0.0}, "threshold_shift_V": -0.004, "largest_force_left_eV_per_angstrom": 0.403, "dopants": {"La": {"effective_coordination_number": 4.56, "oxygen_bond_angstrom": 2.373, "share_of_its_oxygens_on_Si": 0.5, "share_of_its_oxygens_on_Hf": 0.5}, "Tm": {"effective_coordination_number": 5.36, "oxygen_bond_angstrom": 2.208, "share_of_its_oxygens_on_Si": 0.6, "share_of_its_oxygens_on_Hf": 0.45}}, "Si_O_Si_bridges": 37, "oxygens_on_one_Si": 22, "O_O_bonds": 0}, "structure_from_the_learned_potentials": {"cell_angstrom": [10.5, 10.5, 29.0], "elements": "O Si O O Si O O O O O O O Si Si O O Si Si O O Si O O O O O O Si Si O Si Si O Si Si Si O Si O O O Si Si O O O O O Si Si O O Si Si O O O O O O Si O O O O Si O O O O Si O O O O Hf O O Hf O O O O O O O Hf O O O O O O Hf O O O O Hf O O O Hf Hf O O Hf Hf O O O O O O O O Hf O Hf O Hf Hf O Hf O Hf O Hf O Hf Hf O Hf O O Hf O Hf Hf O O Hf O Hf O O La Tm O La O La O O Tm O La O Tm O O O Tm O", "tags": "11101010001001110000010010011111101100010101111100010010000101001011001012222211221111222121212211221211112221111112122212222121211121212221121111111111111111111111", "positions_angstrom": [[2.868, 6.154, 10.305], [9.117, 7.733, 15.265], [0.504, 2.479, 11.779], [10.174, 3.996, 5.035], [2.602, 10.013, 16.422], [6.128, 1.006, 5.513], [5.528, 1.916, 9.83], [4.032, 7.667, 8.136], [0.287, 7.834, 7.351], [8.171, 8.088, 7.7], [6.274, 0.494, 14.829], [9.475, 1.37, 5.426], [5.433, 10.312, 6.407], [3.621, 7.516, 9.754], [0.011, 8.867, 9.496], [1.558, 0.007, 12.792], [9.619, 8.668, 8.101], [2.504, 10.096, 6.669], [2.319, 4.42, 5.414], [2.261, 8.677, 5.867], [0.765, 8.012, 5.806], [7.212, 6.976, 9.832], [1.303, 0.606, 6.296], [10.314, 9.224, 5.196], [7.0, 0.429, 11.858], [5.412, 8.695, 6.09], [7.575, 3.194, 5.337], [2.389, 5.935, 11.921], [7.747, 9.604, 16.988], [5.65, 4.928, 10.615], [4.784, 1.226, 14.779], [8.275, 1.084, 11.073], [10.341, 4.054, 9.614], [4.936, 7.294, 6.832], [6.12, 6.447, 10.928], [0.996, 3.689, 10.752], [6.409, 2.52, 7.639], [6.594, 1.3, 8.7], [6.242, 6.45, 7.279], [2.448, 3.304, 10.286], [8.523, 5.543, 8.259], [0.69, 0.828, 11.707], [10.264, 0.127, 6.08], [7.99, 0.954, 9.453], [0.996, 5.032, 11.749], [4.477, 1.668, 13.278], [4.95, 7.575, 10.665], [3.542, 5.154, 12.706], [9.132, 2.937, 5.744], [0.816, 5.0, 5.667], [6.099, 10.469, 7.89], [8.726, 6.148, 14.89], [6.217, 2.586, 6.014], [9.75, 4.507, 8.133], [2.589, 8.639, 10.336], [9.269, 3.171, 7.348], [0.504, 5.069, 7.265], [4.152, 6.164, 5.956], [0.719, 6.55, 5.103], [9.158, 8.55, 13.91], [3.755, 4.588, 6.186], [2.054, 7.28, 12.808], [2.544, 9.824, 8.261], [3.454, 4.271, 7.75], [4.6, 8.65, 13.474], [7.463, 6.754, 8.272], [1.336, 0.501, 10.246], [8.127, 2.648, 11.472], [3.888, 0.28, 6.266], [4.923, 3.544, 5.688], [1.531, 9.579, 9.531], [9.679, 10.195, 7.543], [2.423, 8.555, 15.6], [2.691, 2.482, 21.945], [10.466, 2.474, 22.14], [4.096, 7.723, 22.435], [2.724, 0.725, 23.896], [7.975, 0.726, 23.896], [10.499, 4.208, 18.745], [3.715, 5.568, 18.14], [10.459, 5.97, 22.144], [7.969, 4.224, 23.911], [1.404, 4.372, 20.165], [6.277, 0.626, 20.123], [0.795, 9.596, 18.854], [8.932, 5.892, 18.28], [9.342, 4.22, 22.435], [2.719, 4.222, 23.906], [0.285, 0.719, 23.955], [10.24, 7.631, 16.443], [2.683, 5.968, 21.948], [6.739, 4.477, 16.485], [7.933, 5.968, 21.95], [7.606, 5.979, 19.858], [7.942, 2.484, 21.95], [10.466, 9.468, 22.136], [8.9, 0.816, 20.01], [1.358, 7.641, 20.166], [1.433, 2.473, 23.527], [7.972, 7.721, 23.9], [3.843, 7.766, 20.258], [5.531, 7.728, 23.965], [2.719, 8.997, 13.591], [10.36, 7.758, 18.712], [6.414, 2.146, 18.05], [9.045, 4.162, 20.294], [4.095, 4.224, 22.435], [6.684, 2.476, 23.532], [5.212, 9.473, 22.143], [3.874, 2.494, 18.3], [6.519, 4.4, 19.338], [0.247, 4.479, 16.677], [1.119, 6.112, 18.366], [3.873, 4.244, 20.391], [8.75, 9.156, 18.226], [0.281, 7.722, 23.96], [4.966, 4.064, 17.447], [5.535, 0.724, 23.958], [9.347, 7.719, 22.432], [5.528, 4.224, 23.964], [7.513, 9.451, 19.895], [4.101, 0.726, 22.431], [2.72, 7.721, 23.902], [6.679, 5.974, 23.535], [5.216, 2.477, 22.142], [7.692, 2.545, 19.661], [5.209, 5.976, 22.149], [2.547, 9.262, 19.854], [2.69, 9.472, 21.947], [2.704, 5.998, 19.839], [8.761, 4.81, 16.38], [5.043, 2.402, 15.876], [1.432, 9.469, 23.527], [9.123, 7.727, 20.317], [7.942, 9.472, 21.948], [2.626, 2.711, 19.888], [0.278, 4.22, 23.961], [9.352, 0.721, 22.43], [6.682, 9.473, 23.529], [3.533, 0.696, 20.196], [7.664, 8.369, 15.936], [1.428, 5.968, 23.531], [6.608, 3.838, 13.338], [5.002, 0.761, 18.586], [1.255, 0.323, 16.532], [6.757, 6.666, 12.399], [6.91, 9.134, 13.338], [4.254, 3.736, 9.494], [6.621, 7.688, 19.749], [2.043, 6.018, 16.268], [3.434, 9.864, 17.875], [5.296, 5.481, 14.072], [8.768, 3.365, 14.977], [8.895, 2.95, 17.978], [5.91, 2.374, 11.961], [8.497, 0.446, 16.497], [8.747, 4.343, 12.915], [6.386, 9.858, 17.837], [10.254, 0.77, 17.939], [3.592, 0.2, 15.274], [3.982, 4.862, 15.807], [0.955, 2.356, 18.78], [7.26, 2.155, 15.993], [9.614, 0.362, 11.614]]}, "structure_after_r2SCAN": {"cell_angstrom": [10.5, 10.5, 29.0], "elements": "O Si O O Si O O O O O O O Si Si O O Si Si O O Si O O O O O O Si Si O Si Si O Si Si Si O Si O O O Si Si O O O O O Si Si O O Si Si O O O O O O Si O O O O Si O O O O Si O O O O Hf O O Hf O O O O O O O Hf O O O O O O Hf O O O O Hf O O O Hf Hf O O Hf Hf O O O O O O O O Hf O Hf O Hf Hf O Hf O Hf O Hf O Hf Hf O Hf O O Hf O Hf Hf O O Hf O Hf O O La Tm O La O La O O Tm O La O Tm O O O Tm O", "tags": "11101010001001110000010010011111101100010101111100010010000101001011001012222211221111222121212211221211112221111112122212222121211121212221121111111111111111111111", "positions_angstrom": [[2.629, 6.191, 10.14], [8.678, 7.874, 15.058], [0.356, 2.362, 11.742], [10.174, 3.996, 5.035], [2.046, 10.072, 16.073], [6.128, 1.006, 5.513], [5.487, 1.81, 9.837], [4.032, 7.667, 8.136], [0.287, 7.834, 7.351], [8.171, 8.088, 7.7], [5.724, 0.679, 14.044], [9.475, 1.37, 5.426], [5.433, 10.312, 6.407], [3.544, 7.489, 9.718], [0.02, 8.83, 9.494], [1.365, -0.193, 12.67], [9.619, 8.668, 8.101], [2.504, 10.096, 6.669], [2.319, 4.42, 5.414], [2.261, 8.677, 5.867], [0.765, 8.012, 5.806], [7.165, 7.022, 9.823], [1.303, 0.606, 6.296], [10.314, 9.224, 5.196], [6.875, 0.048, 11.51], [5.412, 8.695, 6.09], [7.575, 3.194, 5.337], [2.225, 5.785, 11.724], [7.22, 9.889, 16.611], [5.7, 4.855, 10.306], [4.14, 1.196, 14.389], [8.164, 0.914, 11.002], [10.17, 3.989, 9.627], [4.936, 7.294, 6.832], [6.054, 6.319, 10.782], [0.839, 3.552, 10.707], [6.409, 2.52, 7.639], [6.594, 1.3, 8.7], [6.242, 6.45, 7.279], [2.249, 3.212, 10.121], [8.523, 5.543, 8.259], [0.554, 0.728, 11.628], [10.264, 0.127, 6.08], [8.036, 1.04, 9.372], [0.846, 4.896, 11.682], [3.725, 1.795, 12.973], [4.85, 7.428, 10.682], [3.489, 4.957, 12.24], [9.132, 2.937, 5.744], [0.816, 5.0, 5.667], [6.099, 10.469, 7.89], [8.245, 6.299, 14.778], [6.217, 2.586, 6.014], [9.75, 4.507, 8.133], [2.613, 8.678, 10.369], [9.269, 3.171, 7.348], [0.504, 5.069, 7.265], [4.152, 6.164, 5.956], [0.719, 6.55, 5.103], [8.805, 8.554, 13.635], [3.755, 4.588, 6.186], [1.874, 7.0, 12.782], [2.544, 9.824, 8.261], [3.454, 4.271, 7.75], [4.342, 8.265, 13.479], [7.463, 6.754, 8.272], [1.275, 0.497, 10.189], [7.869, 2.373, 11.642], [3.888, 0.28, 6.266], [4.923, 3.544, 5.688], [1.525, 9.567, 9.52], [9.679, 10.195, 7.543], [1.873, 8.537, 15.414], [2.061, 2.782, 21.609], [9.835, 2.774, 21.804], [3.465, 8.024, 22.1], [2.093, 1.025, 23.56], [7.345, 1.026, 23.561], [9.94, 4.482, 18.517], [3.19, 5.921, 17.834], [9.829, 6.27, 21.808], [7.339, 4.525, 23.575], [0.842, 4.63, 19.904], [5.671, 0.888, 19.673], [0.235, 9.912, 18.508], [8.374, 6.167, 17.969], [8.712, 4.521, 22.1], [2.089, 4.522, 23.57], [-0.346, 1.019, 23.619], [9.771, 7.924, 16.239], [2.052, 6.268, 21.612], [6.146, 4.579, 16.071], [7.302, 6.268, 21.614], [7.037, 6.326, 19.519], [7.312, 2.784, 21.614], [9.836, 9.769, 21.801], [8.31, 1.112, 19.71], [0.784, 7.956, 19.833], [0.803, 2.773, 23.192], [7.342, 8.022, 23.565], [3.251, 8.062, 19.941], [4.9, 8.028, 23.629], [2.473, 8.794, 13.437], [9.812, 8.046, 18.391], [5.858, 2.508, 17.725], [8.416, 4.461, 19.988], [3.465, 4.525, 22.099], [6.054, 2.776, 23.196], [4.582, 9.773, 21.808], [3.291, 2.825, 17.981], [5.918, 4.792, 18.934], [-0.285, 4.668, 16.459], [0.55, 6.35, 18.103], [3.302, 4.528, 20.044], [8.193, 9.509, 17.89], [-0.35, 8.022, 23.624], [4.481, 4.368, 17.346], [4.905, 1.025, 23.622], [8.717, 8.02, 22.097], [4.898, 4.525, 23.628], [6.925, 9.764, 19.549], [3.471, 1.027, 22.096], [2.09, 8.021, 23.567], [6.049, 6.274, 23.2], [4.586, 2.777, 21.807], [7.132, 2.782, 19.33], [4.578, 6.276, 21.813], [1.985, 9.575, 19.508], [2.059, 9.772, 21.611], [2.12, 6.297, 19.515], [8.205, 4.892, 16.186], [4.389, 2.066, 15.74], [0.802, 9.769, 23.192], [8.522, 8.022, 19.977], [7.311, 9.772, 21.612], [2.053, 2.967, 19.562], [-0.352, 4.52, 23.626], [8.722, 1.021, 22.094], [6.052, 9.773, 23.194], [2.96, 0.988, 19.833], [7.22, 8.6, 15.614], [0.798, 6.269, 23.196], [6.152, 3.494, 13.394], [4.432, 1.083, 18.078], [0.771, 0.514, 16.101], [6.649, 6.353, 12.294], [6.575, 8.88, 13.028], [4.158, 3.624, 9.505], [6.035, 8.014, 19.352], [1.536, 6.078, 15.99], [2.869, 10.091, 17.523], [4.888, 5.403, 13.917], [8.377, 3.492, 14.791], [8.359, 3.21, 17.724], [5.646, 1.858, 12.073], [7.924, 0.731, 16.063], [8.263, 4.328, 12.708], [5.8, 10.173, 17.323], [9.744, 1.051, 17.491], [3.138, -0.018, 14.859], [3.462, 4.856, 15.59], [0.381, 2.604, 18.486], [6.591, 2.366, 15.424], [9.509, 0.219, 11.511]]}, "notes_on_the_results": {"known_limit": "Where our DFT code holds a lanthanide's 4f shell in the core, it uses pslibrary's PAW files with an added f projector. That projector was set by agreement with VASP, so a repeat in VASP isn't wholly independent. "}, "run_times": ["melt and quench of 2 cells with the learned potential PET-MAD, 64 runs (164 atoms): 2,121 to 5,505 s each on 4 vCPUs (AMD EPYC, Intel Xeon).", "r²SCAN relaxation in our DFT code, 128 runs (164 atoms): 119 to 1,366 s each on 16 vCPUs (AMD EPYC, Intel Xeon).", "HSE06 single point in our DFT code, 4 runs (164 atoms): 464 to 1,400 s each on 16 vCPUs (AMD EPYC, Intel Xeon)."]}